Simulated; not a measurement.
{"formula": "LaMg2Al", "space_group": "F-43m", "property": "plasma frequency and Fermi velocity", "method": {"name": "r²SCAN", "program": "The DFT code and BoltzTraP2 26.3.1", "known_error": "In our tests on 28 metals, its plasma frequencies missed the measured ones by 13% in the median and were mostly too high, most of all in the magnets Fe and FeSn, at 1.7 and 2.6 times the measured."}, "notes": ["BoltzTraP2 interpolated the bands from 84 irreducible k-points. The sums over the Fermi surface are at 300 K, without spin–orbit coupling. The plasma frequency is Drude's, unscreened. All electrons are taken to have one mean free path λ, which isn't calculated. Correlations that make electrons heavier are left out."], "values": {"plasma_frequency_eV": 3.32, "rms_fermi_velocity_1e5_m_per_s": 6.19, "resistivity_times_mean_free_path_1e-16_ohm_m2": 29.1}, "structure": {"cell": {"a": 7.294}, "sites": [["La", "4a", 0, 0, 0], ["Mg", "4b", 0.5, 0.5, 0.5], ["Mg", "4c", 0.25, 0.25, 0.25], ["Al", "4d", 0.75, 0.75, 0.75]], "relaxed_in": "r²SCAN", "starting_structure": "a calculated one from the Alexandria database"}, "ground_state": {"method": "r²SCAN", "program": "dft", "energy_above_hull_meV_per_atom": 75, "magnetic_order": "none"}, "notes_on_the_results": {"notes": ["On their own k-mesh, these sums have 0.27 states per eV and atom at the Fermi level.", "The remaining notes are on the crystal's structure and ground state.", "Another structure of this formula, one from Alexandria in space group Cmcm, lies 32 meV per atom below the crystal."]}, "run_times": {"this_property": ["r²SCAN single point with band energies, 3 runs (4 atoms, 8×8×8 k-mesh): from 9 s (bands at 35 k-points) to 19 s (bands at 320 k-points) on 4 vCPUs (Intel Xeon), summing to 39 s.", "BoltzTraP2, band interpolation and Boltzmann transport, 2 runs (4 atoms, 3 bands): 7 s (35 irreducible k-points) and 7 s (84 irreducible k-points) on 4 vCPUs (AMD EPYC).", "Together these used 3.5 vCPU-minutes."]}}